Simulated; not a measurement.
{"material": "amorphous SiO₂/largely crystalline HfO₂ with an oxide layer of 75% Tl and 25% La", "family": "dipole layers between amorphous silica and largely crystalline hafnia", "design": {"dopant": "Tl", "codopant": "La", "share": 25}, "added_cations_1e14_per_cm2": {"La": 1.81, "Tl": 5.44}, "method": "Learned potentials made this structure. NEP89 quenched the two films, and PET-MAD relaxed them, and then, with every mass set to 25 u, melted the middle of the stack at 5000 K, held it at 3200 K for 4.5 ps, cooled it to 1400 K in 9 ps and then to 100 K, and relaxed it. r²SCAN at 500 eV (PAW, Γ point, dipole correction) then relaxed it for up to 12 steps, towards 0.12 eV/Å. Atoms tagged 0 stayed where the potentials put them, and those tagged 2 moved as one body. The undoped stacks' and crystalline oxides' values were calculated beforehand in the DFT code, with the same PAW files. A threshold shift is the vacuum step of a blank, which is the same stack with a layer of HfO₂, less this stack's.", "check_against_measurements": "This method missed its check: for six elements, differences between mean shifts were 0.32 V off, where 0.25 was allowed and predicting no change gives 0.44. That supports a large change's direction, and not its size. The other quantities are unchecked. No measured shift was compared for Tl.", "limits": "There is no silicon channel, gate metal or fixed charge, and the layer was put at the interface by hand. The potentials have no explicit long-range electrostatics. PET-MAD's energies favour large dipoles more than r²SCAN's do, so it probably exaggerates differences between layers. The slab's free faces can set its gap. The melt's height is fixed by an assumed volume for each oxide, which the added thickness mostly repeats.", "note": "This is one small glass. Its step scatters from glass to glass by 0.6 to 1.2 V, depending on the layer, so only the mean of many is a prediction. A state's shares are as the DFT code divides it among the atoms, and another division would give other shares.", "zero_of_the_shifts": "The blank only adds HfO₂ to HfO₂, which should shift nothing, yet its vacuum step lies 0.26 ± 0.05 V from that of the stack with no layer, for an unknown cause. So the zero of these shifts is unsure by about that much, and those from the blank were mostly more negative than the measured ones.", "threshold_shift_of_all_cells_V": {"mean": -1.09, "standard_error": 0.087, "cells": 125, "mean_from_the_stack_with_no_layer": -0.82}, "r2SCAN": {"vacuum_step_hafnia_less_silica_eV": -1.016, "slab_gap_eV": 3.11, "highest_filled_state_shares": {"O": 0.59, "Si": 0.01, "Hf": 0.03, "La": 0.01, "Tl": 0.36}, "lowest_empty_state_shares": {"O": 0.3, "Si": 0.03, "Hf": 0.01, "La": 0.0, "Tl": 0.66}, "threshold_shift_V": 0.132, "largest_force_left_eV_per_angstrom": 0.057, "dopants": {"La": {"effective_coordination_number": 4.99, "oxygen_bond_angstrom": 2.409, "share_of_its_oxygens_on_Si": 0.44, "share_of_its_oxygens_on_Hf": 0.56}, "Tl": {"effective_coordination_number": 3.37, "oxygen_bond_angstrom": 2.605, "share_of_its_oxygens_on_Si": 0.5, "share_of_its_oxygens_on_Hf": 0.5}}, "Si_O_Si_bridges": 45, "oxygens_on_one_Si": 6, "O_O_bonds": 0}, "structure_from_the_learned_potentials": {"cell_angstrom": [10.5, 10.5, 29.0], "elements": "O Si O O O O Si O O O Si O O Si O O Si Si Si O O Si O O O Si Si O Si O O O Si O O Si Si O O Si O Si O Si O O O O Si Si O O Si O O Si O O Si O O O O O O O Si O O O Si O O O Hf O O O O O Hf O O Hf O O Hf O O O Hf O O O Hf O O O Hf O Hf O O O O O O O O O O O Hf O O Hf Hf Hf O O Hf O O Hf Hf Hf Hf Hf Hf Hf O O O Hf Hf Hf O O O O O O Hf O O La O O La Tl Tl O O Tl O Tl Tl Tl", "tags": "01001000101100110111010010110011010010011000100000010010000101110110111111221222111211221221211221211122211212222211212222212122211111112111121211111111111111", "positions_angstrom": [[7.891, 5.193, 6.243], [9.27, 1.74, 10.289], [6.822, 0.282, 7.972], [1.609, 0.13, 7.923], [1.746, 1.484, 10.226], [0.536, 1.276, 5.801], [8.693, 3.921, 6.907], [8.406, 7.182, 7.944], [3.593, 9.002, 11.915], [0.491, 7.145, 7.836], [8.936, 4.633, 10.013], [7.75, 1.889, 9.785], [2.058, 3.404, 5.293], [9.74, 7.282, 8.883], [9.804, 6.032, 10.011], [7.204, 9.133, 9.851], [4.563, 2.6, 8.181], [2.657, 7.742, 11.471], [3.671, 3.969, 10.645], [7.446, 4.916, 10.516], [5.439, 8.671, 7.676], [8.583, 9.296, 10.693], [3.94, 5.146, 5.154], [1.858, 6.798, 5.563], [3.02, 5.069, 9.674], [4.308, 0.776, 5.853], [6.055, 5.665, 10.85], [1.104, 7.968, 11.871], [6.03, 9.64, 8.826], [7.02, 7.79, 5.77], [5.867, 10.217, 12.382], [3.718, 1.078, 11.871], [7.302, 1.797, 8.239], [9.719, 8.667, 9.702], [4.41, 7.724, 5.408], [0.564, 7.515, 6.24], [7.783, 7.189, 12.877], [9.622, 7.086, 5.612], [4.414, 2.258, 5.104], [2.259, 1.812, 11.752], [9.124, 0.329, 11.149], [1.221, 1.483, 8.725], [6.127, 2.892, 8.279], [3.434, 6.524, 5.89], [5.056, 4.467, 11.345], [3.928, 3.719, 7.227], [5.436, 10.142, 5.495], [4.317, 1.161, 7.444], [8.194, 6.815, 6.364], [3.628, 3.622, 5.638], [8.135, 2.38, 6.955], [3.034, 6.407, 12.302], [0.884, 2.815, 6.222], [3.536, 6.479, 7.5], [10.101, 1.451, 8.946], [1.424, 10.497, 6.301], [8.848, 4.271, 8.468], [2.868, 0.084, 5.565], [5.616, 8.594, 6.059], [9.584, 3.305, 10.824], [0.703, 9.109, 5.982], [6.44, 6.722, 12.009], [1.193, 1.519, 12.861], [4.87, 10.162, 9.846], [10.112, 3.799, 6.134], [4.002, 2.7, 9.675], [3.71, 6.424, 9.098], [1.507, 2.741, 7.738], [5.295, 6.365, 9.584], [8.472, 8.446, 12.058], [4.555, 10.231, 11.465], [2.943, 7.626, 9.847], [10.155, 0.852, 20.246], [6.568, 8.137, 18.902], [10.128, 0.619, 22.367], [8.381, 10.003, 22.08], [8.504, 1.043, 18.041], [6.629, 9.681, 23.891], [8.38, 7.28, 21.888], [8.376, 2.03, 21.88], [10.283, 4.979, 18.334], [6.73, 3.088, 19.353], [2.983, 4.491, 16.051], [4.878, 8.534, 23.469], [9.843, 3.325, 19.564], [9.661, 7.033, 17.619], [1.377, 8.536, 23.472], [1.377, 4.757, 22.082], [3.04, 1.142, 20.176], [4.878, 10.004, 22.077], [8.377, 3.281, 23.466], [6.623, 0.765, 20.287], [8.378, 4.755, 22.08], [8.888, 6.016, 13.109], [8.317, 7.211, 19.547], [3.129, 1.988, 23.836], [3.132, 7.24, 23.845], [2.622, 9.013, 16.646], [6.628, 5.868, 22.371], [3.415, 8.64, 19.614], [9.986, 10.231, 18.319], [1.293, 0.969, 18.154], [4.876, 4.756, 22.081], [6.625, 7.24, 23.839], [6.627, 1.989, 23.834], [6.52, 5.988, 20.259], [1.582, 6.352, 18.013], [4.874, 7.281, 21.885], [0.506, 6.934, 14.984], [4.876, 2.03, 21.88], [10.124, 1.987, 23.839], [1.377, 10.005, 22.079], [3.127, 0.619, 22.365], [1.374, 7.283, 21.89], [9.016, 8.998, 19.475], [8.308, 1.972, 19.758], [8.379, 8.533, 23.471], [3.123, 4.904, 17.894], [3.126, 9.682, 23.892], [1.374, 2.032, 21.882], [4.876, 3.281, 23.466], [10.13, 9.68, 23.895], [10.125, 7.238, 23.848], [1.597, 7.342, 19.842], [10.127, 5.871, 22.374], [1.182, 2.188, 19.769], [1.376, 3.283, 23.468], [6.63, 0.618, 22.364], [3.126, 5.871, 22.373], [2.867, 10.085, 18.266], [8.214, 5.353, 18.477], [4.439, 3.54, 18.639], [4.638, 0.552, 18.142], [0.851, 7.928, 16.637], [4.967, 7.335, 19.744], [6.292, 4.749, 18.322], [6.627, 4.429, 23.894], [4.758, 6.159, 18.105], [1.084, 8.931, 18.776], [1.612, 3.844, 18.733], [10.07, 4.407, 16.499], [10.127, 4.428, 23.896], [4.988, 1.826, 19.637], [3.126, 4.429, 23.896], [10.158, 9.493, 16.497], [8.501, 5.975, 15.739], [6.58, 4.725, 16.398], [3.146, 6.075, 20.239], [0.805, 5.968, 12.97], [0.248, 9.887, 13.567], [6.694, 9.878, 17.096], [7.268, 7.586, 14.35], [2.624, 3.442, 11.761], [1.2, 2.615, 15.646], [10.275, 6.278, 20.174], [6.642, 1.847, 12.772], [4.918, 8.487, 14.31], [4.829, 4.725, 14.545]]}, "structure_after_r2SCAN": {"cell_angstrom": [10.5, 10.5, 29.0], "elements": "O Si O O O O Si O O O Si O O Si O O Si Si Si O O Si O O O Si Si O Si O O O Si O O Si Si O O Si O Si O Si O O O O Si Si O O Si O O Si O O Si O O O O O O O Si O O O Si O O O Hf O O O O O Hf O O Hf O O Hf O O O Hf O O O Hf O O O Hf O Hf O O O O O O O O O O O Hf O O Hf Hf Hf O O Hf O O Hf Hf Hf Hf Hf Hf Hf O O O Hf Hf Hf O O O O O O Hf O O La O O La Tl Tl O O Tl O Tl Tl Tl", "tags": "01001000101100110111010010110011010010011000100000010010000101110110111111221222111211221221211221211122211212222211212222212122211111112111121211111111111111", "positions_angstrom": [[7.891, 5.193, 6.243], [9.265, 1.735, 10.294], [6.822, 0.282, 7.972], [1.609, 0.13, 7.923], [1.801, 1.484, 10.204], [0.536, 1.276, 5.801], [8.693, 3.921, 6.907], [8.406, 7.182, 7.944], [3.394, 9.271, 11.854], [0.491, 7.145, 7.836], [8.935, 4.615, 10.014], [7.755, 1.898, 9.778], [2.058, 3.404, 5.293], [9.74, 7.282, 8.883], [9.803, 6.022, 9.999], [7.188, 9.116, 9.858], [4.563, 2.6, 8.181], [2.716, 7.88, 11.35], [3.664, 4.04, 10.614], [7.435, 4.835, 10.492], [5.439, 8.671, 7.676], [8.574, 9.29, 10.686], [3.94, 5.146, 5.154], [1.858, 6.798, 5.563], [3.0, 5.193, 9.71], [4.308, 0.776, 5.853], [6.085, 5.643, 10.816], [1.12, 7.88, 11.559], [6.03, 9.64, 8.826], [7.02, 7.79, 5.77], [5.823, 10.205, 12.397], [3.812, 1.275, 11.852], [7.302, 1.797, 8.239], [9.698, 8.68, 9.673], [4.41, 7.724, 5.408], [0.564, 7.515, 6.24], [7.893, 7.099, 12.804], [9.622, 7.086, 5.612], [4.414, 2.258, 5.104], [2.291, 1.878, 11.716], [9.11, 0.322, 11.145], [1.221, 1.483, 8.725], [6.127, 2.892, 8.279], [3.434, 6.524, 5.89], [5.042, 4.497, 11.332], [3.928, 3.719, 7.227], [5.436, 10.142, 5.495], [4.317, 1.161, 7.444], [8.194, 6.815, 6.364], [3.628, 3.622, 5.638], [8.135, 2.38, 6.955], [3.207, 6.623, 12.237], [0.884, 2.815, 6.222], [3.536, 6.479, 7.5], [10.11, 1.444, 8.961], [1.424, 10.497, 6.301], [8.848, 4.271, 8.468], [2.868, 0.084, 5.565], [5.616, 8.594, 6.059], [9.604, 3.298, 10.817], [0.703, 9.109, 5.982], [6.521, 6.719, 11.933], [1.222, 1.546, 12.807], [4.897, 10.237, 9.842], [10.112, 3.799, 6.134], [3.971, 2.777, 9.648], [3.786, 6.477, 9.076], [1.507, 2.741, 7.738], [5.369, 6.309, 9.509], [8.499, 8.441, 12.05], [4.541, 10.354, 11.454], [3.162, 7.781, 9.767], [10.457, 0.493, 19.912], [6.884, 7.812, 18.57], [10.432, 0.278, 22.032], [8.684, 9.662, 21.745], [8.807, 0.684, 17.686], [6.932, 9.34, 23.557], [8.683, 6.938, 21.553], [8.68, 1.688, 21.546], [10.588, 4.621, 18.039], [7.046, 2.713, 19.0], [3.338, 4.139, 15.837], [5.181, 8.192, 23.134], [10.136, 2.946, 19.215], [9.953, 6.699, 17.3], [1.68, 8.194, 23.138], [1.68, 4.415, 21.748], [3.344, 0.768, 19.849], [5.181, 9.662, 21.743], [8.681, 2.939, 23.132], [6.92, 0.407, 19.954], [8.682, 4.413, 21.746], [9.002, 5.908, 12.85], [8.635, 6.884, 19.224], [3.432, 1.647, 23.501], [3.436, 6.898, 23.51], [2.929, 8.654, 16.317], [6.931, 5.527, 22.037], [3.724, 8.297, 19.27], [10.298, 9.894, 17.976], [1.599, 0.627, 17.824], [5.179, 4.414, 21.746], [6.928, 6.899, 23.505], [6.93, 1.647, 23.5], [6.821, 5.653, 19.928], [1.88, 6.021, 17.705], [5.177, 6.939, 21.55], [0.75, 6.62, 14.666], [5.179, 1.688, 21.546], [10.428, 1.646, 23.504], [1.681, 9.663, 21.745], [3.431, 0.278, 22.031], [1.678, 6.941, 21.555], [9.333, 8.659, 19.135], [8.606, 1.594, 19.417], [8.683, 8.191, 23.136], [3.436, 4.577, 17.674], [3.43, 9.34, 23.558], [1.678, 1.69, 21.548], [5.18, 2.939, 23.132], [10.433, 9.338, 23.561], [10.428, 6.896, 23.514], [1.908, 7.017, 19.516], [10.431, 5.529, 22.04], [1.482, 1.829, 19.445], [1.679, 2.941, 23.134], [6.933, 0.276, 22.03], [3.43, 5.529, 22.038], [3.171, 9.744, 17.932], [8.524, 5.011, 18.163], [4.747, 3.219, 18.402], [4.925, 0.233, 17.786], [1.142, 7.565, 16.328], [5.289, 7.013, 19.41], [6.604, 4.399, 18.04], [6.93, 4.087, 23.559], [5.077, 5.832, 17.786], [1.391, 8.598, 18.45], [1.916, 3.516, 18.483], [10.385, 4.069, 16.202], [10.43, 4.086, 23.562], [5.29, 1.469, 19.308], [3.429, 4.087, 23.561], [10.486, 9.157, 16.154], [8.77, 5.616, 15.468], [6.886, 4.334, 16.119], [3.456, 5.742, 19.902], [0.938, 5.835, 12.566], [0.357, 9.758, 13.423], [6.996, 9.546, 16.705], [7.453, 7.358, 14.322], [2.557, 3.539, 11.695], [1.554, 2.311, 15.416], [10.581, 5.94, 19.85], [6.707, 1.737, 12.957], [4.873, 8.151, 14.082], [5.104, 4.697, 14.408]]}, "run_times": ["melt and quench of 2 cells with the learned potential PET-MAD, 64 runs (158 atoms): 2,806 to 4,915 s each on 4 vCPUs (AMD EPYC, Intel Xeon).", "r²SCAN relaxation, 125 runs (158 atoms): 82 to 870 s each on 16 vCPUs (AMD EPYC, Intel Xeon).", "HSE06 single point, 4 runs (158 atoms): 416 to 994 s each on 16 vCPUs (AMD EPYC, Intel Xeon)."]}